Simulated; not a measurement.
{"formula": "SrAgZn2", "space_group": "R3m", "property": "Bader charges", "method": {"name": "r²SCAN, with Bader's analysis of the density", "program": "our DFT code", "known_error": "In our tests on over 100 crystals, our DFT code's and VASP's mean charges of an element differed by 0.01 e in the median, and by about 0.3 e at most, in perchlorates, where our DFT code's match a calculation with all the electrons."}, "notes": ["Sites are numbered by element in the order of the structure's list, and are given only where an element's atoms differ by 0.05 e or more.", "A Bader charge is not an oxidation state: in a salt it's usually smaller, and in an alloy it also counts how the atoms share the space.", "Our own script averages the atoms' charges, and gives any maximum of the density on a bond between two like atoms of a non-metal or metalloid to those atoms.", "Electrons between the atoms, as in an electride, count as an atom's unless the density has a maximum there."], "values": {"mean_charges_e": {"Sr": 1.38, "Ag": -0.8, "Zn": -0.29}, "charges_of_unlike_sites_e": {"Zn1": -0.19, "Zn2": -0.38}, "mean_basin_volumes_Å3": {"Sr": 22.2, "Ag": 27.6, "Zn": 22.2}}, "structure": {"cell": {"a": 4.464, "c": 16.394}, "sites": [["Sr", "3a", 0, 0, 0], ["Ag", "3a", 0, 0, 0.1952], ["Zn", "3a", 0, 0, 0.4942], ["Zn", "3a", 0, 0, 0.8047]], "relaxed_in": "r²SCAN", "starting_structure": "a calculated one from the Alexandria database"}, "ground_state": {"method": "r²SCAN", "program": "our DFT code", "energy_above_hull_meV_per_atom": 51, "magnetic_order": "none"}, "run_times": {"this_property": ["Our DFT code, r²SCAN single point with Bader charges (4 atoms, 2,560 k-points): 34 s on 4 vCPUs (AMD EPYC)."]}}